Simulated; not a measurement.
{"formula": "BaS", "space_group": "Fm-3m", "property": "the elastic constants, and the bulk, shear and Young's moduli", "method": {"name": "small strains, starting from the crystal as relaxed in PBE", "program": "our DFT code", "run_in": "PBE", "as_run": ["Our DFT code strained the relaxed crystal, in PBE."], "in_general": "The cell is strained slightly along each independent direction, its atoms are relaxed, and the elastic constants are read from the stresses, in the ground state's own method and magnetic order. The moduli are Hill's means for a dense polycrystal at 0 K. They say how a perfect crystal gives at first, and nothing of when it yields or breaks. Our DFT code, VASP or ABINIT gives the forces and stresses, and our own scripts fit the constants to them. Outside our DFT code they also relax the atoms, and they correct VASP's stress for its cutoff."}, "notes": ["Our DFT code strained the relaxed crystal, in PBE."], "structure": {"cell": {"a": 6.429}, "sites": [["Ba", "4a", 0, 0, 0], ["S", "4b", 0.5, 0.5, 0.5]], "relaxed_in": "PBE", "starting_structure": "a measured one from the Crystallography Open Database"}, "values": {"bulk_modulus_in_GPa": 42, "shear_modulus_in_GPa": 24, "Young's_modulus_in_GPa": 61}, "notes_on_the_results": {"notes": ["Elastic constants in GPa (atoms relaxed under strains of about 1%): C₁₁ = 89.9, C₁₂ = 17.7, C₄₄ = 18.7.", "A polycrystal, by Hill's mean: bulk modulus 41.8 GPa, shear modulus 24.4 GPa, Young's modulus 61.3 GPa, Poisson's ratio 0.26."]}, "run_times": {"this_calculation": ["Our DFT code, PBE relaxation in a fixed cell for the elastic constants, 2 runs (2 atoms, 7×7×7 k-mesh, 1 step): 2 to 5 s each on 4 vCPUs (Intel Xeon)."]}}